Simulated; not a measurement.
{"formula": "NiCrTe4", "space_group": "P2/m", "property": "band gap", "method": {"name": "HSE06, without phonons or spin–orbit coupling", "program": "dft", "known_error": "In our tests HSE06 left no gap in two magnets that are measured to have one of about 1 eV or more."}, "notes": ["The calculation keeps the crystal's symmetry, so it could miss a gap that needs orbitals or charges to order, or atoms to pair.", "The remaining notes are on the crystal's structure and ground state.", "r²SCAN+rVV10 can give a metal moments that are too large, or that the real one lacks, and can choose the wrong order."], "structure": {"cell": {"a": 5.65, "b": 3.903, "c": 6.679, "beta": 90.47}, "sites": [["Ni", "1a", 0, 0, 0], ["Cr", "1f", 0, 0.5, 0.5], ["Te", "2m", 0.2632, 0, 0.3333], ["Te", "2n", 0.2315, 0.5, 0.8508]], "relaxed_in": "r²SCAN+rVV10", "starting_structure": "a calculated one from the Alexandria database"}, "values": {"band_gap_eV": 0.0}, "ground_state": {"method": "r²SCAN+rVV10", "program": "dft", "energy_above_hull_meV_per_atom": 23, "band_gap_eV": 0.0, "band_gap_with_spin_orbit_eV": 0.0, "magnetic_order": "antiferromagnetic"}, "run_times": {"this_property": ["HSE06 single point with band energies, 2 runs (12 atoms, 48 k-points, bands at 10 k-points, spin-polarised): 91 s to 2.7 min each on 16 vCPUs (AMD EPYC).", "PBEsol+U single point, 6 runs (12 atoms, 12 k-points, spin-polarised): 9 to 14 s each on 4 vCPUs, summing to 70 s.", "PBEsol+U search for the lowest filling of the orbitals (12 atoms, 12 k-points, spin-polarised, light settings): 60 s on 4 vCPUs (AMD EPYC).", "Together these used 77 vCPU-minutes."]}}